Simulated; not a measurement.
{"formula": "Fe6O5F7", "space_group": "C2", "property": "magnetic ground state among collinear orders", "method": {"name": "r²SCAN+U (U = 2.5 eV on Fe)", "program": "dft", "known_error": "On oxides and halides with a U in our tests, it told rightly whether a magnet has a net moment or is an antiferromagnet in 158 of 184, missed measured ordered moments by 0.3 μB on average, and gave an order to 10 of 11 that really have none. Its competing phases and elements may have used any of our builds. Put on one zero, their energies agreed within 0.13 meV per atom in nine of ten, but about one magnetic run in fifty ended in another state."}, "notes": ["The moments are spins alone, and a site's is that within a sphere whose radius is about 0.4 of its atom's shortest bond.", "A label such as Fe1 counts that element's sites, in the structure's order.", "In our tests on five chlorides and bromides, the gap in r²SCAN with a U was up to 1.5 eV too narrow. We have tested no fluoride, whose gap may be several eV too narrow."], "caution": "Some of these results are doubtful; see the notes after them.", "values": {"magnetic_order": "ferrimagnetic", "kind_of_order_is_decided_in_this_method": true, "net_moment_μB_per_formula_unit": 1.0, "magnetisation_T": 0.058, "site_moments_μB": {"Fe1": 3.87, "Fe2": -3.32, "Fe3": 3.89, "Fe4": -3.86, "O1": -0.1, "O3": 0.29, "F1": -0.1, "F3": -0.04, "F4": 0.05}, "list_of_orders": [{"order": "the ground state's order (spins opposed in none of the Fe3–Fe3 pairs at 2.86 Å, none of the Fe4–Fe4 pairs at 2.97 Å, none of the Fe2–Fe4 pairs at 3.15 Å, none of the Fe1–Fe3 pairs at 3.19 Å, all of the Fe1–Fe4 pairs at 3.41 Å, all of the Fe2–Fe3 pairs at 3.63 Å, all of the Fe1–Fe4 pairs at 3.78 Å and all of the Fe3–Fe4 pairs at 3.79 Å)", "energy_meV_per_magnetic_atom": -168}, {"order": "spins opposed in none of the Fe3–Fe3 pairs at 2.86 Å, none of the Fe4–Fe4 pairs at 2.97 Å, all of the Fe2–Fe4 pairs at 3.15 Å, all of the Fe1–Fe3 pairs at 3.19 Å, all of the Fe1–Fe4 pairs at 3.41 Å, all of the Fe2–Fe3 pairs at 3.63 Å, all of the Fe1–Fe4 pairs at 3.78 Å and none of the Fe3–Fe4 pairs at 3.79 Å", "energy_meV_per_magnetic_atom": -136}, {"order": "spins opposed in none of the Fe3–Fe3 pairs at 2.86 Å, all of the Fe4–Fe4 pairs at 2.97 Å, half of the Fe2–Fe4 pairs at 3.15 Å, all of the Fe1–Fe3 pairs at 3.19 Å, half of the Fe1–Fe4 pairs at 3.41 Å, all of the Fe2–Fe3 pairs at 3.63 Å, half of the Fe1–Fe4 pairs at 3.78 Å and half of the Fe3–Fe4 pairs at 3.79 Å", "energy_meV_per_magnetic_atom": -130}, {"order": "parallel spins", "energy_meV_per_magnetic_atom": 0}]}, "structure": {"cell": {"a": 6.475, "b": 6.797, "c": 9.166, "beta": 90.49}, "sites": [["Fe", "2a", 0, 0, 0], ["Fe", "2b", 0, 0.5337, 0.5], ["Fe", "4c", 0.0122, 0.0385, 0.6548], ["Fe", "4c", 0.0347, 0.544, 0.1591], ["O", "2a", 0, 0.7243, 0], ["O", "4c", 0.1808, 0.034, 0.8352], ["O", "4c", 0.1994, 0.0374, 0.4964], ["F", "2a", 0, 0.3348, 0], ["F", "4c", 0.0078, 0.3348, 0.3156], ["F", "4c", 0.0069, 0.7384, 0.3193], ["F", "4c", 0.2138, 0.0288, 0.1651]], "relaxed_in": "r²SCAN+U (U = 2.5 eV on Fe)", "starting_structure": "a calculated one from the Materials Project"}, "ground_state": {"method": "r²SCAN+U", "program": "dft", "energy_above_hull_meV_per_atom": 34}, "notes_on_the_results": {"notes": ["By their coarse meshes of k-points, the list's energies can be several meV off.", "Spins are parallel out to 3.18 Å, and opposed in all of the Fe1–Fe4 pairs at 3.37 Å and in all of the Fe3–Fe4 pairs at 3.38 Å. The pairs that F bridges at over 140° are Fe–F–Fe at 3.85 Å (143°), all opposed.", "This is the lowest state found from 30 collinear starts. The list's distances and energies, per Fe, are from rougher runs with fewer k-points, on the structure relaxed from parallel spins. With the two compared states relaxed and with the full k-points, this state lies 178 meV per Fe below parallel spins. The list leaves out further states, from −128 up.", "The electrons with a U may settle in several states, and this is the lowest that a search found in this cell."]}}